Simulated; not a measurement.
{"formula": "CrSn2", "space_group": "Fddd", "property": "relaxed structure and formation energy", "method": {"name": "r²SCAN", "program": "dft", "known_error": "On magnetic metals in our tests, it missed measured formation enthalpies by 0.08 eV per atom and volumes by 2% on average."}, "notes": ["A learned potential took the relaxation's first steps, and DFT finished it. No distortion of lower symmetry was looked for, except any that an order of spins or orbitals brings, so the crystal may be unstable against one.", "The values with spin–orbit coupling rest on a further run, with no atom moved and the spins started along c. All the others leave it out.", "The hull is built from a list of measured and predicted phases of these elements, in the same method. Most of those were relaxed by a learned potential and then loosely by DFT, which in a few left the potential's cell as it was.", "In our tests the cohesive energies of 22 transition metals missed by 0.4 eV per atom on average, and a compound carries its elements' errors in proportion.", "The states at the Fermi level are averaged over about 0.1 eV.", "A label such as Sn1 counts that element's sites, in the structure's order.", "A real form can lie above another if it is made at high pressure or temperature. DFT can also misrank two forms, as r²SCAN puts rutile above anatase, and hcp Co above bcc.", "r²SCAN puts the magnetic metals Cr, Fe and Co too low in energy beside many of their compounds, so one that has been made can seem unstable, most of all where that element is among its competing phases. In our tests, the formation energies of CoSb, Co₂P, Zr₂Co, HfCo₂, FeGe, FeSi and Cr₃Si lay about 0.1 to 0.2 eV per atom above measured ones, but those of Pt's alloys with Cr or Fe (CrPt₃, FePt, FePt₃ and Fe₃Pt) lay about as far below. r²SCAN puts grey tin, the reference for Sn, about 0.1 eV per atom too far below white tin, the metal (against the real difference in Mehl et al., arXiv:2010.07168). So a metal's formation energy can be about 0.1 eV too high for each Sn atom, as our fit to measured intermetallics also finds, with a wide scatter. That changes its energy above the hull only where elemental Sn is a competing phase.", "r²SCAN can give a metal moments that are too large, or that the real one lacks, and can choose the wrong order.", "r²SCAN's large moments on Cr made several metals' volumes over 5% too large in our tests."], "caution": "Some of these results are doubtful; see the notes after them.", "values": {"formation_energy_eV_per_atom": 0.119, "energy_above_hull_meV_per_atom": 119, "cohesive_energy_eV_per_atom": 3.22, "band_gap_eV": 0.0, "states_at_fermi_level_per_eV_per_atom": 0.52, "unenhanced_sommerfeld_coefficient_mJ_per_K2_per_mol_of_atoms": 1.22, "density_g_per_cm3": 7.43, "volume_Å3_per_atom": 21.55, "magnetic_order": "antiferromagnetic", "kind_of_order_is_decided_in_this_method": true, "net_moment_μB_per_formula_unit": 0.0, "formation_energy_with_spin_orbit_eV_per_atom": 0.122, "band_gap_with_spin_orbit_eV": 0.0, "states_at_fermi_level_with_spin_orbit_per_eV_per_atom": 0.51, "dimensions_of_bonding": 3, "is_polar": false, "nearest_neighbours_Å": {"Cr–Sn": 2.82}, "neighbours": {"Cr": "8 Sn at 2.82 to 2.93 Å and 2 Cr at 2.83 Å", "Sn1": "4 Cr (2 at 2.82 and 2 at 2.90 Å) and 11 Sn at 3.25 to 3.63 Å", "Sn2": "4 Cr (2 at 2.92 and 2 at 2.93 Å) and 11 Sn at 3.13 to 3.63 Å"}, "lowest_mixture_of_other_formulas": [{"formula": "Sn", "share_of_atoms": 0.667}, {"formula": "Cr", "share_of_atoms": 0.333}], "energy_above_that_mixture_meV_per_atom": 119}, "measured": ["Measured at an unlisted temperature: a = 5.417 Å, b = 9.440 Å and c = 18.396 Å (Wölpl and Jeitschko, Journal of Alloys and Compounds 210, 185, 1994; COD 1528217). The relaxed volume is 10.0% larger. In the measured cell, the relaxed fractional coordinates put every atom within 0.04 Å of its measured place.", "Measured: volume 19.68 Å³/atom (diffraction).", "Measured: volume 19.60 Å³/atom (diffraction)."], "structure": {"origin_choice": 2, "cell": {"a": 5.62, "b": 9.803, "c": 18.782}, "sites": [["Cr", "16g", 0.125, 0.125, 0.2527], ["Sn", "16f", 0.125, 0.2907, 0.125], ["Sn", "16g", 0.125, 0.125, 0.5418]], "relaxed_in": "r²SCAN", "before_relaxation": {"source": "a measured one from the Crystallography Open Database", "space_group": "Fddd", "origin_choice": 2, "cell": {"a": 5.417, "b": 9.44, "c": 18.396}, "sites": [["Cr", "16g", 0.125, 0.125, 0.252], ["Sn", "16f", 0.125, 0.2896, 0.125], ["Sn", "16g", 0.125, 0.125, 0.5436]]}}, "notes_on_the_results": {"notes": ["Its volume ends 10% larger than in the measured structure from which it began, which is beyond the usual error.", "The formation energy is relative to antiferromagnetic bcc Cr and grey Sn.", "Another structure of this formula, one built by analogy in space group I4/mcm, lies 41 meV per atom below the crystal. That structure has a formation energy of 0.078 eV per atom and 21.4 Å³ per atom, and is listed with 6 atoms in its primitive cell. On its own mesh of k-points, that structure's gap is zero in r²SCAN (a full calculation may find another magnetic order).", "The relaxed crystal is itself among the listed phases, one from the Materials Project, and the Materials Project or the COD lists a sample in its space group.", "In its magnetic order, a distortion strains the crystal by up to 0.9% and shifts atoms by up to 0.09 Å, which is averaged out in the structure that is given."]}, "run_times": {"relaxation_and_ground_state": ["r²SCAN single point (12 atoms, 48 k-points, spin-polarised): 43 s on 4 vCPUs (Intel Xeon).", "r²SCAN single point, 15 runs (spin-polarised): from 18 s (12 atoms, 192 k-points, light settings) to 3.7 min (24 atoms, 180 k-points) on 16 vCPUs, summing to 16 min.", "r²SCAN relaxation, 3 runs (spin-polarised): from 1.8 min (12 atoms, 160 k-points, 8 steps) to 7.5 min (24 atoms, 105 k-points, 6 steps) on 16 vCPUs, summing to 13 min.", "r²SCAN single point with band energies (24 atoms, 180 k-points, bands at 157 k-points, spin-polarised): 2.9 min on 16 vCPUs (AMD EPYC).", "r²SCAN single point with density of states (24 atoms, 45 k-points, 360-point k-mesh for the density of states, spin-polarised): 1.8 min on 16 vCPUs (AMD EPYC).", "r²SCAN+SOC single point with density of states (24 atoms, 45 k-points, 360-point k-mesh for the density of states): 24 min on 16 vCPUs (AMD EPYC).", "Together these used 15 vCPU-hours."]}}